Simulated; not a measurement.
{"formula": "InNb2O6", "space_group": "C2/m", "property": "lattice thermal conductivity", "of": {"temperature_K": 300}, "method": {"name": "harmonic phonons by finite displacements in r²SCAN", "program": "Our DFT code for the forces and phonopy 4.13 for the interpolation, with our own scripts for the force constants and sums", "known_error": "In our tests of r²SCAN, 11 of 136 crystals with a measured structure had an imaginary mode, and in 7 crystals whose lowest mode was at 20i to 73i cm⁻¹, VASP's lay within 9 cm⁻¹ of it."}, "notes": ["The electrons are smeared by 0.15 eV, which weakens any anomaly that comes from the Fermi surface.", "In a metal an imaginary mode can depend on the functional: in our test on a compound without moments, one of about 70i cm⁻¹ in r²SCAN was a real 75 in PBEsol.", "The k-points can move a metal's low modes far: in our tests a denser mesh raised one by half in one metal, and made a large imaginary one real in another.", "Wavevectors q are in the reciprocal axes of the conventional cell."], "caution": "Some of these results are doubtful; see the notes after them.", "structure": {"cell": {"a": 10.023, "b": 3.811, "c": 7.116, "beta": 116.42}, "sites": [["In", "2a", 0, 0, 0], ["Nb", "4i", 0.179, 0, 0.6278], ["O", "4i", 0.0182, 0, 0.6926], ["O", "4i", 0.2962, 0, 0.4269], ["O", "4i", 0.3436, 0, 0.8873]], "relaxed_in": "r²SCAN", "starting_structure": "a calculated one from the Alexandria database"}, "values": {"conductivity_W_per_m_K": null}, "ground_state": {"method": "r²SCAN", "program": "our DFT code", "energy_above_hull_meV_per_atom": 109, "magnetic_order": "none"}, "notes_on_the_results": {"notes": ["No conductivity was calculated, since the Boltzmann equation needs every phonon to be real.", "The imaginary modes weren't calculated again with more k-points, although too few can make one where the bands are steep.", "There are imaginary modes at 3 of the 6 wavevectors that were calculated. The lowest calculated mode is 370i cm⁻¹ at q = (1/2, 1/2, 1/2). It has 98% of its kinetic energy on O. O moves furthest. So the crystal, as calculated, would distort at 0 K."]}, "run_times": {"this_property": ["Our DFT code, r²SCAN single point, 81 runs: from 11 s (9 atoms, 576 k-points) to 48 s (18 atoms, 288 k-points) on 16 vCPUs, summing to 43 min.", "phonopy, phonon spectrum and thermal properties from given force constants (9 atoms): 3 s on 4 vCPUs (AMD EPYC).", "phonopy, phonon density of states from given force constants (9 atoms): 2 s on 4 vCPUs (AMD EPYC).", "Together these used 11 vCPU-hours."]}}